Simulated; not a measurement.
{"formula": "Ca3Zn2Sn3", "space_group": "Cmcm", "property": "Bader charges", "method": {"name": "r²SCAN, with Bader's analysis of the density", "program": "our DFT code", "known_error": "In our tests on over 100 crystals, our DFT code's and VASP's mean charges of an element differed by 0.01 e in the median, and by about 0.3 e at most, in perchlorates, where our DFT code's match a calculation with all the electrons."}, "notes": ["Sites are numbered by element in the order of the structure's list, and are given only where an element's atoms differ by 0.05 e or more.", "A Bader charge is not an oxidation state: in a salt it's usually smaller, and in an alloy it also counts how the atoms share the space.", "Our own script averages the atoms' charges, and gives any maximum of the density on a bond between two like atoms of a non-metal or metalloid to those atoms.", "Electrons between the atoms, as in an electride, count as an atom's unless the density has a maximum there.", "The values leave out spin–orbit coupling."], "structure": {"cell": {"a": 4.716, "b": 11.197, "c": 15.426}, "sites": [["Ca", "4c", 0, 0.1387, 0.25], ["Ca", "8f", 0, 0.4123, 0.1096], ["Zn", "8f", 0, 0.2857, 0.5991], ["Sn", "4c", 0, 0.8417, 0.25], ["Sn", "8f", 0, 0.1192, 0.0387]], "relaxed_in": "r²SCAN", "starting_structure": "a calculated one from the Alexandria database"}, "values": {"mean_charges_e": {"Ca": 1.36, "Zn": -0.32, "Sn": -1.15}, "charges_of_unlike_sites_e": {"Sn1": -1.59, "Sn2": -0.93}, "mean_basin_volumes_Å3": {"Ca": 15.7, "Zn": 22.0, "Sn": 37.6}}, "ground_state": {"method": "r²SCAN", "program": "our DFT code", "energy_above_hull_meV_per_atom": 41, "magnetic_order": "none"}, "run_times": {"this_property": ["Our DFT code, r²SCAN single point with Bader charges (16 atoms, 288 k-points): 31 s on 16 vCPUs (Intel Xeon)."]}}